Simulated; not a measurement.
{"formula": "Y3Sn5Bi2", "space_group": "Cmmm", "property": "relaxed structure and formation energy", "method": {"name": "r²SCAN+rVV10", "program": "our DFT code"}, "notes": ["A learned potential took the relaxation's first steps, and DFT finished it. No distortion of lower symmetry was looked for, except any that an order of spins or orbitals brings, so the crystal may be unstable against one.", "The values with spin–orbit coupling rest on a further run, with no atom moved. All the others leave it out. In our tests on six compounds, our DFT code and VASP differed by 0.01 eV per atom on average in the coupling's effect on the formation energy.", "The hull is built from a list of measured and predicted phases of these elements, in the same method. Most of those were relaxed by a learned potential and then loosely by DFT, which in a few left the potential's cell as it was.", "In our tests the cohesive energies of 22 transition metals missed by 0.4 eV per atom on average, and a compound carries its elements' errors in proportion.", "Without spin–orbit coupling, which lowers free atoms of Tl, Pb, Bi and Po, the cohesive energy is too high.", "The states at the Fermi level are averaged over about 0.1 eV.", "A label such as Y1 counts that element's sites, in the structure's order.", "The formation energy is relative to hcp Y (ferromagnetic in r²SCAN+rVV10, unlike the real metal; the moments lower that metal by about 40 meV per Y atom), grey Sn and rhombohedral Bi.", "Our list of phases has no other structure of this formula, so none was compared."], "values": {"formation_energy_eV_per_atom": -0.574, "energy_above_hull_meV_per_atom": 93, "cohesive_energy_eV_per_atom": 4.12, "band_gap_eV": 0.0, "states_at_fermi_level_per_eV_per_atom": 0.42, "unenhanced_sommerfeld_coefficient_mJ_per_K2_per_mol_of_atoms": 0.98, "density_g_per_cm3": 7.9, "volume_Å3_per_atom": 26.86, "magnetic_order": "none", "formation_energy_with_spin_orbit_eV_per_atom": -0.563, "band_gap_with_spin_orbit_eV": 0.0, "states_at_fermi_level_with_spin_orbit_per_eV_per_atom": 0.43, "dimensions_of_bonding": 3, "is_polar": false, "nearest_neighbours_Å": {"Sn–Sn": 3.0, "Sn–Bi": 3.17, "Y–Sn": 3.17}, "neighbours": {"Y1": "8 Sn (4 at 3.17 and 4 at 3.42 Å) and 4 Bi at 3.40 Å [cuboctahedron]", "Y2": "8 Sn (4 at 3.23, 2 at 3.34 and 2 at 3.44 Å) and 2 Bi at 3.36 Å", "Sn1": "4 Y at 3.17 Å, 4 Sn at 3.41 Å and 4 Bi at 3.42 Å [cuboctahedron]", "Sn2": "2 Sn at 3.00 Å and 6 Y (4 at 3.23 and 2 at 3.44 Å)", "Sn3": "4 Bi at 3.17 Å, 4 Y (2 at 3.34 and 2 at 3.42 Å) and 2 Sn at 3.41 Å", "Bi": "6 Sn (4 at 3.17 and 2 at 3.42 Å) and 4 Y (2 at 3.36 and 2 at 3.40 Å)"}, "shortest_distances_of_other_pairs_Å": {"Y–Y": 3.95}, "lowest_mixture_of_other_formulas": [{"formula": "YBi", "space_group": "Fm-3m", "share_of_atoms": 0.4, "formation_energy_eV_per_atom": -1.141, "structure_is_from": "the Materials Project"}, {"formula": "YSn3", "space_group": "Cmcm", "share_of_atoms": 0.4, "formation_energy_eV_per_atom": -0.525, "structure_is_by_analogy": true}, {"formula": "Sn", "share_of_atoms": 0.2}], "energy_above_that_mixture_meV_per_atom": 93}, "structure": {"cell": {"a": 4.51, "b": 26.734, "c": 4.456}, "sites": [["Y", "2a", 0, 0, 0], ["Y", "4j", 0, 0.3107, 0.5], ["Sn", "2c", 0.5, 0, 0.5], ["Sn", "4i", 0, 0.2129, 0], ["Sn", "4i", 0, 0.4036, 0], ["Bi", "4j", 0, 0.0961, 0.5]], "relaxed_in": "r²SCAN+rVV10", "before_relaxation": {"source": "a calculated one, made by putting other elements into a structure from the Materials Project or the Crystallography Open Database and relaxing it with the learned potential PET-OMat", "space_group": "Cmmm", "cell": {"a": 4.522, "b": 27.135, "c": 4.5}, "sites": [["Y", "2a", 0, 0, 0], ["Y", "4j", 0, 0.3078, 0.5], ["Sn", "2c", 0.5, 0, 0.5], ["Sn", "4i", 0, 0.2119, 0], ["Sn", "4i", 0, 0.4018, 0], ["Bi", "4j", 0, 0.0974, 0.5]]}}, "notes_on_the_results": {"notes": ["No lower state came from starting with parallel spins."], "on_the_method": {"known_error": "On compounds with a large volume per atom in our tests, it missed measured formation enthalpies by 0.06 eV per atom and volumes by 1.7% on average. Its competing phases and elements may have used any of our builds. Put on one zero, their energies agreed within 0.13 meV per atom in nine of ten, but about one magnetic run in fifty ended in another state."}}, "run_times": {"relaxation_and_ground_state": ["The learned potential PET-MAD, first guess at the structure, which DFT may not use (10 atoms): 10 s on 4 vCPUs (AMD EPYC).", "Our DFT code, r²SCAN+rVV10 single point, 5 runs (10 atoms): from 11 s (120 k-points, spin-polarised, light settings) to 91 s (324 k-points) on 4 vCPUs, summing to 2.6 min.", "Our DFT code, r²SCAN+rVV10 relaxation (10 atoms, 160 k-points, 7 steps): 28 s on 4 vCPUs (AMD EPYC 9R45).", "Our DFT code, r²SCAN+rVV10 single point with band energies (10 atoms, 168 k-points, bands at 146 k-points): 31 s on 4 vCPUs (Intel Xeon 6975P-C).", "Our DFT code, r²SCAN+rVV10 single point with density of states (10 atoms, 100 k-points, 800-point k-mesh for the density of states): 34 s on 4 vCPUs (Intel Xeon 6975P-C).", "Our DFT code, r²SCAN+rVV10+SOC single point with density of states (10 atoms, 100 k-points, 800-point k-mesh for the density of states): 5 s on one H100 GPU.", "Together these used 17 vCPU-minutes and 5 s of an H100."]}}